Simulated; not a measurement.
{"subject": "Diffusion of one Co adatom on Ru(0001) with a quarter monolayer of N", "series": ["Adatoms on Ru(0001) with a quarter monolayer of N, in which the adatom changes", "Co adatoms on Ru(0001), with a quarter monolayer of an adsorbate, in which the adsorbate changes"], "substrate": "The cell has Ru₆₄N₄ and one adatom, in 10.76 × 10.76 Å at 60°, and is 23.1 Å high. It was cut from the hcp crystal (a = 2.691 Å in PBEsol, and r²SCAN+rVV10's c/a of 1.577), with close-packed rows along x, and its lowest 32 atoms are held. The added element's arrangement is a chosen model, p(2×2) and begun in the hcp hollows, and wasn't compared with others, such as mixed, clustered or misfitted ones. The clean slab was relaxed in each semilocal method, also from one random shake, which found nothing lower by over 0.02 eV. No other reconstruction was tried, whatever the real face does.", "method": {"PBEsol": "Plane-wave PAW in the DFT code, with a cutoff of 510 eV (the middle of a smooth one), 3 × 3 k-points centred on Γ, Gaussian smearing of 0.15 eV extrapolated to zero, and a dipole correction. Spin is collinear, with a free moment. Each site and saddle is converged to 0.03 eV/Å on DFT's own forces, and each saddle's DFT curvature along its path is negative or nearly zero, unless a doubt says otherwise. Forces had an SCF tolerance of 1e-6 eV an atom, which is looser than the default. Each energy had the default, and the program's search for lower electronic states. In a magnetic slab that search keeps the order of the slab's moments.", "r²SCAN+rVV10": "Converged in the same way at its own lattice constant (+0.2%), with a cutoff of 510 eV. PBEsol's points didn't give its barriers, so it had a search of its own, from those paths.", "RPBE": "Converged in the same way at its own lattice constant (+1.6%), with a cutoff of 510 eV. PBEsol's points didn't give its barriers, so it had a search of its own, from those paths.", "search": "The learned potential PET-OMat-S v1.0.0, corrected to this case's 24 PBEsol points, proposed the structures. From 10 unlike places it found 4 sites and traced 5 paths between sites. Exchange with the surface's atoms isn't covered. Every energy here is DFT's, but which sites a saddle joins, and the stability of each point in other directions, rest on that corrected potential.", "left_out": "The energies have no zero-point or thermal part, and no spin–orbit coupling. The cell is neutral, and the surface has no defects but those named."}, "known_errors": ["No measurement on a strained, capped, alloyed or partly covered metal was compared. Against 87 measured barriers on flat faces, mostly of metals, r²SCAN+rVV10's median error is 26% (0.08 eV), more often too high than too low, which misses our mark of 20%. Between cases that share an adatom or a substrate and differ by over 0.1 eV, it has the right order in 169 of 186 pairs, with a mean error of 47% of the mean difference. The measurements have errors too, and those of different laboratories sometimes differ severalfold. On the 67 that all three have, the median errors are 25% in r²SCAN+rVV10, 26% in PBEsol and 19% in RPBE.", "Against 26 measured adsorption energies of metal atoms, nearly all on metals, r²SCAN+rVV10's median error is 26% (0.53 eV; always guessing the measured median gives 15%), and it binds too strongly in 21. That misses our mark of 10%.", "A harder search from other starts, begun on another potential, was made for 24 random cases of this sort. It changed none of 31 barriers by over 0.03 eV, and 2 more had a value in only one of the searches. Rearranged structures are only met by chance, and it met one over 0.1 eV below the usual search's lowest in 1 of those cases. In one its lowest site was 1.6 eV (20%) higher.", "In 15 random cases on flat metals, two more layers with a finer k-mesh and more vacuum changed barriers by a mean of 0.01 eV (2% of their mean size) and at most 0.03 eV, and adsorption energies by a mean of 0.04 eV (1% or less of their mean size) and at most 0.14 eV. In 1 case the larger cell gave no barrier. In one more the two cells' lowest sites were unlike structures, 2.8 eV apart.", "In 11 random cases on flat metals, a wider cell changed barriers by a mean of 0.01 eV (3% of their mean size) and at most 0.07 eV, and adsorption energies by a mean of 0.04 eV (1% of their mean size) and at most 0.11 eV. In one more the two cells' lowest sites were unlike structures, 1.1 eV apart."], "meanings": "An adsorption energy is from the clean slab and the free atom, and is negative where the atom binds. A barrier for hopping is the highest saddle on the lowest route that was found from the adatom's lowest site to a copy of it, less that site's energy. A structure counts as rearranged, and not as a site, if an atom of the slab has left its place, or if the adatom lies over 2 Å below where it would touch the slab from above (by covalent radii). The capping N isn't counted in that height, so a site may lie between the caps or under them. At a site the N may have moved to the next hollow, but not off the slab.", "doubts": ["Some of these results are doubtful; see the notes after them."], "energies_eV": {"barrier for hopping, in the easiest direction": {"PBEsol": 0.514, "r²SCAN+rVV10": 0.376, "RPBE": 0.392}, "adsorption energy": {"PBEsol": -4.496, "r²SCAN+rVV10": -3.727, "RPBE": -3.172}}, "agreement_between_methods": ["The barrier for hopping spans 0.138 eV among these 3 methods, or 32% of their mean size.", "The adsorption energy spans 1.324 eV among these 3 methods, or 35% of their mean size.", "They agree on the sign of each energy that more than one of them gives."], "rates_per_second": {"about": "At 25, 100, 250 and 400 °C, for crossing one copy of that saddle from the site that its barrier counts from, by transition-state theory with no tunnelling or recrossing. Every method takes PBEsol's prefactors, which treat the adatom alone, on a held slab, as a quantum harmonic oscillator. The prefactors haven't been checked against measurements, and an error of 0.1 eV in a barrier changes a rate 49-fold at 25 °C and 5.6-fold at 400 °C.", "hopping, in the easiest direction": {"prefactor": "5.5e12, 5.4e12, 5.3e12, 5.3e12 (from vibrations of 2.8, 5.3 and 8.0 THz at the site, and 3.4 and 6.7 THz across the saddle)", "PBEsol": "1.1e4, 6.1e5, 5.9e7, 7.5e8", "r²SCAN+rVV10": "2.4e6, 4.5e7, 1.3e9, 8.1e9", "RPBE": "1.3e6, 2.7e7, 8.9e8, 6.1e9", "fastest_over_slowest": "2.2e2, 73, 21, 11"}}, "routes_in_PBEsol": {"barrier for hopping, in the easiest direction": "Routes of this height span the whole plane. On the corrected potential one of them has 4 moves, of 1.6, 1.4, 1.4 and 1.6 Å, and advances by (2.7, -4.7) Å."}, "sites_and_saddles_in_PBEsol": {"lowest site": {"nearest_neighbours_A": "1 N at 1.78, 1 Ru at 2.36, 2 Ru at 2.48", "height_over_the_clean_slab's_outermost_atom_A": 0.78, "most_displaced_atom_of_the_slab": "N, by 1.55 Å, with its neighbours 1 Co at 1.78, 1 Ru at 1.95, 1 Ru at 2.03, 1 Ru at 2.04 Å", "adatom's_Bader_charge_e": 0.4, "adatom's_Hirshfeld_moment_muB": 1.49, "cell's_moment_muB": 1.49, "change_in_the_work_function_eV": -0.43, "atoms_around_the_adatom_A": "Co 0.00 0.00 0.00; N 0.00 -1.69 -0.56; Ru 0.00 1.48 -1.84; Ru -1.44 -0.95 -1.78; Ru 1.45 -0.95 -1.78; Ru -2.64 1.36 -1.89; Ru 2.64 1.36 -1.89; Ru 0.00 -3.21 -1.79; Ru 0.00 -0.16 -3.93"}, "saddle of the hop": {"energy_over_the_lowest_site_eV": 0.514, "place": "0.3 Å from an hcp hollow (above an atom of the second layer)", "nearest_neighbours_A": "1 Ru at 2.33, 1 Ru at 2.35, 1 Ru at 2.50", "height_over_the_clean_slab's_outermost_atom_A": 0.74, "most_displaced_atom_of_the_slab": "N, by 0.08 Å", "adatom's_Bader_charge_e": 0.33, "adatom's_Hirshfeld_moment_muB": 1.79, "cell's_moment_muB": 2.12, "change_in_the_work_function_eV": -0.52, "adatom's_rough_share_of_the_motion_along_the_path": 0.77, "atoms_around_the_adatom_A": "Co 0.00 0.00 0.00; Ru 1.10 -0.92 -1.83; Ru -0.32 1.47 -1.80; Ru -1.62 -0.85 -1.71; N 1.09 2.21 -0.67; N -1.63 -2.52 -0.70; Ru 2.47 1.40 -1.75; Ru -2.91 1.40 -1.77; Ru -0.22 -3.26 -1.76; Ru -0.29 -0.12 -3.86"}, "other site 1": {"energy_over_the_lowest_site_eV": 0.019, "place": "an fcc hollow (above no atom of the second layer)", "nearest_neighbours_A": "1 N at 1.79, 1 Ru at 2.39, 2 Ru at 2.53", "height_over_the_clean_slab's_outermost_atom_A": 0.85, "most_displaced_atom_of_the_slab": "N, by 0.15 Å", "adatom's_Bader_charge_e": 0.44, "adatom's_Hirshfeld_moment_muB": 1.54, "cell's_moment_muB": 1.59, "change_in_the_work_function_eV": -0.54, "atoms_around_the_adatom_A": "Co 0.00 0.00 0.00; N 0.00 1.64 -0.71; Ru 0.00 -1.39 -1.94; Ru -1.42 0.90 -1.89; Ru 1.42 0.90 -1.89; Ru -2.68 -1.35 -1.86; Ru 2.68 -1.35 -1.86; Ru 0.00 3.29 -1.85; N -2.71 -2.98 -0.85; N 2.71 -2.98 -0.85"}, "other site 2": {"energy_over_the_lowest_site_eV": 0.499, "place": "an hcp hollow (above an atom of the second layer)", "nearest_neighbours_A": "1 Ru at 2.34, 2 Ru at 2.39", "height_over_the_clean_slab's_outermost_atom_A": 0.74, "most_displaced_atom_of_the_slab": "N, by 0.09 Å", "adatom's_Bader_charge_e": 0.3, "adatom's_Hirshfeld_moment_muB": 1.77, "cell's_moment_muB": 2.12, "change_in_the_work_function_eV": -0.52, "atoms_around_the_adatom_A": "Co 0.00 0.00 0.00; Ru 0.00 1.47 -1.82; Ru -1.34 -0.93 -1.74; Ru 1.35 -0.93 -1.74; N -2.76 -0.09 -0.69; N 2.77 -0.09 -0.69; Ru -2.69 1.50 -1.75; Ru 2.70 1.50 -1.75; Ru 0.00 -3.16 -1.76; Ru 0.00 -0.13 -3.85"}}, "in_the_other_searches": {"r²SCAN+rVV10": {"lowest site": {"place": "0.2 Å from an fcc hollow (above no atom of the second layer)", "nearest_neighbours_A": "1 N at 1.88, 1 Ru at 2.46, 1 Ru at 2.50, 1 Ru at 2.66", "size_of_the_adatom's_moment_muB": 2.14}, "saddle of the easiest hop": {"nearest_neighbours_A": "1 N at 1.78, 1 Ru at 2.35, 1 Ru at 2.57", "size_of_the_adatom's_moment_muB": 1.94}}, "RPBE": {"lowest site": {"place": "an fcc hollow (above no atom of the second layer)", "nearest_neighbours_A": "1 N at 1.84, 1 Ru at 2.46, 2 Ru at 2.60", "size_of_the_adatom's_moment_muB": 1.76}, "saddle of the easiest hop": {"place": "0.3 Å from an hcp hollow (above an atom of the second layer)", "nearest_neighbours_A": "1 Ru at 2.42, 1 Ru at 2.44, 1 N at 2.60, 1 Ru at 2.61", "size_of_the_adatom's_moment_muB": 2.02}}}, "clean_surface": {"work_function_eV": {"PBEsol": 5.39, "r²SCAN+rVV10": 5.4, "RPBE": 5.14}, "top_layer's_d_band_centre_from_the_Fermi_level_eV": {"PBEsol": {"Ru": -1.66}}, "largest_Hirshfeld_moment_of_an_atom_muB": {"PBEsol": 0.0, "r²SCAN+rVV10": 0.34, "RPBE": 0.0}}, "free_atom": {"moment_muB": {"PBEsol": 3.0, "r²SCAN+rVV10": 3.0, "RPBE": 3.0}}, "notes_on_the_results": {"doubts": ["The separate search in r²SCAN+rVV10 gave a lower barrier for hopping in the easiest direction. Its saddle isn't quite PBEsol's, so the difference may be a missed path's, and not the functional's.", "The clean slab is magnetic in r²SCAN+rVV10 (up to 0.34 μB on an atom), but not in PBEsol and RPBE. That magnetism may be an error of the functional, which its values then carry."]}, "run_times": ["r²SCAN+rVV10 relaxation of a bulk metal in the DFT code (2 atoms): 12 s on 8 vCPUs (AMD EPYC).", "r²SCAN+rVV10 relaxation of a clean slab (68 atoms): 923 s on 16 vCPUs (AMD EPYC).", "PBEsol relaxation of a bulk metal in the DFT code (2 atoms): 8 s on 8 vCPUs (AMD EPYC).", "PBEsol relaxation of a clean slab, 2 runs (68 atoms): 44 to 234 s each on 16 vCPUs (AMD EPYC).", "search for sites and paths on the learned potential PET-OMat-S v1.0.0 (69 atoms): 79 s on 8 vCPUs (AMD EPYC).", "PBEsol single points that steer the search in the DFT code, 6 runs (69 atoms): 109 to 449 s each on 16 vCPUs (AMD EPYC, Intel Xeon).", "search for sites and paths on the learned potential PET-OMat-S v1.0.0, corrected to the DFT points so far, 11 runs (69 atoms): 100 to 311 s each on 8 vCPUs (AMD EPYC).", "PBEsol points that settle a minimum, and its search for lower states, in the DFT code, 3 runs (69 atoms): 275 to 516 s each on 16 vCPUs (AMD EPYC, Intel Xeon).", "PBEsol points that settle a saddle, and its search for lower states, in the DFT code, 2 runs (69 atoms): 545 to 574 s each on 16 vCPUs (AMD EPYC, Intel Xeon).", "PBEsol single point of a clean slab, with the search for lower states, in the DFT code (68 atoms): 285 s on 16 vCPUs (AMD EPYC).", "PBEsol states of a free atom in the DFT code (1 atoms): 52 s on 8 vCPUs (AMD EPYC).", "PBEsol single points for the adatom's vibrations in the DFT code, 2 runs (69 atoms): 508 to 707 s each on 16 vCPUs (AMD EPYC 9755, Intel Xeon 6975P-C).", "r²SCAN+rVV10 single point of a clean slab, with the search for lower states, in the DFT code (68 atoms): 1,042 s on 16 vCPUs (AMD EPYC).", "r²SCAN+rVV10 states of a free atom in the DFT code (1 atoms): 152 s on 8 vCPUs (AMD EPYC).", "r²SCAN+rVV10 points that settle a saddle, and its search for lower states, in the DFT code, 2 runs (69 atoms): 3,510 to 3,841 s each on 16 vCPUs (Intel Xeon).", "r²SCAN+rVV10 points that settle a minimum, and its search for lower states, in the DFT code, 2 runs (69 atoms): 2,130 to 3,027 s each on 16 vCPUs (AMD EPYC).", "r²SCAN+rVV10 single points that steer the search in the DFT code, 3 runs (69 atoms): 516 to 2,433 s each on 16 vCPUs (AMD EPYC, AMD EPYC 9755).", "RPBE relaxation of a bulk metal in the DFT code (2 atoms): 8 s on 8 vCPUs (AMD EPYC).", "RPBE relaxation of a clean slab, 2 runs (68 atoms): 72 to 416 s each on 16 vCPUs (AMD EPYC).", "RPBE single point of a clean slab, with the search for lower states, in the DFT code (68 atoms): 499 s on 16 vCPUs (AMD EPYC).", "RPBE states of a free atom in the DFT code (1 atoms): 26 s on 8 vCPUs (AMD EPYC).", "RPBE points that settle a saddle, and its search for lower states, in the DFT code (69 atoms): 554 s on 16 vCPUs (AMD EPYC).", "RPBE points that settle a minimum, and its search for lower states, in the DFT code, 3 runs (69 atoms): 346 to 654 s each on 16 vCPUs (AMD EPYC, Intel Xeon).", "RPBE single points that steer the search in the DFT code, 4 runs (69 atoms): 89 to 300 s each on 16 vCPUs (AMD EPYC 9755, Intel Xeon)."]}